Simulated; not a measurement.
{"formula": "Bi4In2S9", "space_group": "P-3c1", "property": "point defect", "of": {"defect": "interstitial S"}, "method": {"name": "HSE06 supercell at one k-point, with the atoms held where r²SCAN+rVV10 left them after a search in PBEsol, and corrected for its size", "program": "VASP 6.6.1, with our DFT code for the band gap and the permittivities, and pydefect 0.10.1 for the correction"}, "notes": ["Only its likeliest places were calculated, so a lower one may have been missed. Only the nearest neighbours are listed, so longer bonds may be left out.", "The remaining notes are on the crystal's structure and ground state.", "The ground state's band edges weren't searched for again with spin–orbit coupling, so its gap with that may be too wide. The ground state's two gaps alone don't show whether spin–orbit coupling has inverted the bands.", "Without spin–orbit coupling, the gap in r²SCAN+rVV10 of a compound of Pb, Bi or Po can be far wider than the real one, as it is in PbTe and Bi₂Te₃.", "With spin–orbit coupling a gap in r²SCAN+rVV10 is usually too narrow, unless the bands are inverted, so it needn't be nearer the real one than the gap without."], "values": {"host_band_gap_eV": 1.26, "stable_charges": [0, -2], "further_charges_may_be_stable": true, "transition_levels": [{"charges": "0/-2", "above_valence_band_eV": 0.83, "below_conduction_band_eV": 0.43}]}, "structure": {"cell": {"a": 6.896, "c": 18.559}, "sites": [["Bi", "4d", "1/3", "2/3", 0.02], ["Bi", "4d", "1/3", "2/3", 0.3137], ["In", "4c", 0, 0, 0.1509], ["S", "6f", 0.2833, 0, 0.25], ["S", "12g", 0.0316, 0.348, 0.9142]], "relaxed_in": "r²SCAN+rVV10", "starting_structure": "a calculated one from the Alexandria database"}, "ground_state": {"method": "r²SCAN+rVV10", "program": "our DFT code", "energy_above_hull_meV_per_atom": 69, "magnetic_order": "none"}, "notes_on_the_results": {"notes": ["Charges from 0 to −2 were calculated, in a supercell of 90 atoms whose images lie 11.9 Å apart. There, at one mean-value k-point, away from Γ, VASP relaxed a range of defect structures with PBEsol, and then, with r²SCAN+rVV10, the best at each charge that the defect held. A relaxation stops, often at its first step in the second functional, once it is predicted to gain under 4 meV more in the first or 8 meV in the second, and that gain is counted. One that runs out of steps may have up to 50 meV left. The size correction (after Kumagai and Oba) uses a static permittivity of 36 to 42 by axis.", "VASP then ran HSE06 on three of the defect's structures and on the perfect cell, with the atoms held. Those are the states that were stable in r²SCAN or might become so, and the hybrid hasn't tested any other charge. The valence-band top is the perfect cell's highest level, moved by r²SCAN's step from its k-point to the true top, and the gap of 1.3 eV is HSE06's by our DFT code. These values leave out spin–orbit coupling, which narrows the ground state's gap by 0.34 eV.", "As the Fermi level rises through the gap, the defect's charge goes from 0 to −2. (0/−2) lies 0.83 eV above the valence-band top and 0.43 eV below the conduction-band bottom. It takes more than one electron at once, and there the charge −1 lies at most 0.43 eV higher (which is what a free electron adds to the charge of 0), so the size of any negative U isn't known. No positive state was found to be stable in the gap.", "Counting from the valence-band top, the study from r²SCAN+rVV10's energies, in the same gap, has (0/−2) at 0.69 eV.", "At a charge of −2, it has 3 Bi at 2.73 to 2.82 Å, 1 In at 2.73 Å and 2 S at 3.11 to 3.13 Å, and one S atom has moved 1.6 Å away from it. At a charge of 0, it has 1 S at 2.10 Å, and one S atom has moved 1.1 Å away from it.", "No run was made at a positive charge, since the search stops where PBEsol shows no level of the defect's own for more holes, so such a state isn't ruled out. Its structures include those of a second search, for the crystal's doping limits, which chooses its own starting structures and charges. The best structure at a charge of −2 came from the search for a trapped hole, one of whose distortions stays when the hole is taken out. That search was then made again. Each of those new best structures, as PBEsol had it, was also relaxed at the charges beside its own, which gave no clearly lower state in which the defect holds its charge. Such a structure was kept in place of the first search's only if r²SCAN+rVV10 put it over 0.05 eV lower, both with and without the size correction and the band edges' moves."], "on_the_method": {"known_error": "This sort of defect wasn't checked systematically, but donors' levels deeper than 0.1 eV were 0.3 eV from measured ones on average, and anion vacancies' 0.5 eV."}}, "run_times": {"this_property": ["Our DFT code, r²SCAN single point (30 atoms, 36 k-points): 43 s on 4 vCPUs (Intel Xeon Platinum 8259CL).", "Our DFT code, r²SCAN single point (30 atoms, 72 k-points): 13 s on 16 vCPUs (AMD EPYC).", "Our DFT code, r²SCAN single point with band energies, 2 runs (30 atoms, 36 k-points): 11 s (bands at 4 k-points) and 26 s (bands at 48 k-points) on 16 vCPUs (AMD EPYC).", "Our DFT code, HSE06 single point (30 atoms, 36 k-points): 3.1 min on 32 vCPUs (AMD EPYC).", "Our DFT code, r²SCAN single point with band energies (30 atoms, 36 k-points, bands at 4 k-points): 18 s on 4 vCPUs (AMD EPYC 9R45).", "Our DFT code, r²SCAN DFPT Γ-point phonons, permittivity and Born charges with their ground state (30 atoms, 36 k-points, further k-points of its own for the field's response): 11 s on one H100 GPU.", "pydefect, finite-size charge corrections, 28 runs: 2 to 12 s each on 4 vCPUs, summing to 1.8 min.", "A calculation may also rest on runs that weren't added for it.", "Its runs, timed or not, include those on the perfect crystal, and the semilocal search for the defect's structures."]}}